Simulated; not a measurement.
{"formula": "ZnPu2F8", "space_group": "C2/m", "property": "Bader charges", "method": {"name": "r²SCAN+U (U = 1 eV on Pu), with Bader's analysis of the density", "program": "our DFT code", "known_error": "In our tests on over 100 crystals, our DFT code's and VASP's mean charges of an element differed by 0.01 e in the median, and by about 0.3 e at most, in perchlorates, where our DFT code's match a calculation with all the electrons."}, "notes": ["A Bader charge is not an oxidation state: in a salt it's usually smaller, and in an alloy it also counts how the atoms share the space.", "Our own script averages the atoms' charges, and gives any maximum of the density on a bond between two like atoms of a non-metal or metalloid to those atoms.", "The values leave out spin–orbit coupling.", "The remaining notes are on the crystal's structure and ground state.", "With spin–orbit coupling a gap in r²SCAN+U is usually too narrow, so it needn't be nearer the real one than the gap without.", "r²SCAN+U can choose the wrong magnetic order, or give one to a crystal that really has none."], "caution": "The crystal's structure or ground state is in some doubt; see the notes after the results.", "structure": {"cell": {"a": 9.878, "b": 7.342, "c": 4.697, "beta": 108.66}, "sites": [["Zn", "2a", 0, 0, 0], ["Pu", "4i", 0.3247, 0, 0.6453], ["F", "4i", 0.1205, 0, 0.753], ["F", "4i", 0.4176, 0, 0.1984], ["F", "8j", 0.1473, 0.1874, 0.2632]], "relaxed_in": "r²SCAN+U (U = 1 eV on Pu)", "starting_structure": "a calculated one from the Alexandria database"}, "values": {"mean_charges_e": {"Zn": 1.54, "Pu": 2.37, "F": -0.78}, "mean_basin_volumes_Å3": {"Zn": 8.7, "Pu": 17.8, "F": 14.6}}, "ground_state": {"method": "r²SCAN+U", "program": "our DFT code", "energy_above_hull_meV_per_atom": 90, "magnetic_order": "antiferromagnetic"}, "notes_on_the_results": {"notes": ["The remaining notes are on the crystal's structure and ground state.", "The ground state's moments on plutonium are the spins alone, without the orbital moments that spin–orbit coupling brings. The real moments on plutonium, and their order, may be quite different, or they may vanish."]}, "run_times": {"this_property": ["Our DFT code, r²SCAN+U single point with Bader charges (11 atoms, 252 k-points, spin-polarised): 82 s on 16 vCPUs (Intel Xeon)."]}}